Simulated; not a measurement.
{"fragment": "MoO2(acac)2", "formula": "MoC10H14O6", "covered_by": "acac*, 2 in the cell, or 1.1 a nm²", "abbreviations": {"acac": "acetylacetonate, C5H7O2"}, "face": "Mo(110)", "about": "Part of a network of reactions for the thermal atomic layer deposition of Mo on itself. The slab was cut from the crystal at rev-vdW-DF2's lattice (a = 3.149 Å), and is 6.7 Å thick, with its lowest 50% of atoms held. In rev-vdW-DF2's tests of this slab with Cl, CO and an adatom, a finer k-mesh than the energies' moved an energy of adsorption by up to 0.03 eV (1.5%), a wider cell (where the site was the same) by 0.02 eV (0.8%), and more held layers by 0.02 eV (0.9%), where the percentages are of those energies' mean size. ", "method": "Plane-wave PAW DFT in our DFT code. rev-vdW-DF2 made the structures and vibrations, from starts that learned potentials proposed, and r²SCAN+rVV10, optB88-vdW and RPBE are single points on those structures. optB88-vdW is close kin to rev-vdW-DF2, so their agreement shows little. RPBE has no dispersion, so it binds large fragments too weakly, to the slab and to each other. A star marks what is adsorbed. Energies are electronic, with no zero-point energy unless they say so. PET-MAD ran with D3 dispersion. The slab is Mo100, with its lowest 50 atoms held, in a cell of 1.75 nm² by 25 Å, with a dipole correction. Its k-mesh is 2×2 shifted for structures and 3×3 for energies, which are extrapolated from a Gaussian smearing of 0.2 eV. Each energy had a search for lower electronic states. rev-vdW-DF2's also tested for a magnet, and the other methods have spin only where it found one. In a bond or a structure the slab's atoms are marked (s) and the layer's (l), and z is from the slab's highest atom under the layer alone. Atoms count as bonded within 1.22 times the sum of their covalent radii plus 0.1 Å, and hollows of different stacking aren't told apart. Wavenumbers are with the slab held still, so by the reduced mass the stretch of a bond to one of its atoms is too low, by up to about half where that atom is much the lighter. The layer is held still too, so the stretch of a heavy atom's bond to one of its light atoms can be several times too low. The layer's copies are spectators, and whatever the equation names is added to them. Every structure has that same count, which stay whole on the slab but are arranged anew, and its energy is taken against the layer alone, as its own search arranged it, which needn't be the lowest way. What is added can squeeze the spectators into the rest of a small cell, which can cost more than on a wide face at this coverage. Only a metal atom that is added, bare or in a complex, may bond to spectators, and not if one of its ligands is their like. Any other bond to one counts as another species, and so as another step. Whether such a layer would form, or last at a process's temperature, isn't tested here.", "the_layer_alone_in_rev-vdW-DF2": {"copies_by_their_bonds": {"C to 1 Mo (×2); C to 2 Mo; O to 2 Mo (×2)": 2}}, "known_errors": ["Against 9 binding energies of H, O and small molecules on Ru, Rh and Ir, derived from measurements, the mean absolute error was 0.33 eV (29% of the mean size) in rev-vdW-DF2, 0.49 (43%) in r²SCAN+rVV10, 0.33 (29%) in optB88-vdW and 0.29 (25%) in RPBE. In rev-vdW-DF2, all of them were too strong. RPBE's error is mostly that of NH₃ and two alkanes, which it binds too weakly or not at all. In rev-vdW-DF2, 7 differences between them of over 0.2 eV (0.61 on average) were 25% off, and 100% had the right sign. So rev-vdW-DF2 missed our pass mark (0.2 eV and 25%, with differences under 50% off and 85% right in sign). Trends between faces are barely tested. No measured case had a halogen, a precursor or a large ligand, or was on Mo or a compound.", "In all 26 whole reactions that were checked against tabulated enthalpies (of metal halides, carbonyls and RuO₄), all four methods put the way from the gaseous precursor to the film too far uphill, by a mean 1.6 to 1.9 eV a molecule (47% to 57% of the mean size). Their spread doesn't show this error, and how it's shared among the steps is unknown.", "That check is of clean faces. Among spectators only two values were checked, water's binding among O on Ru and CO's barrier to burning among O on Rh (with 0.44 of a layer, against the measured 0.5), and the mean absolute error was 0.18 eV (20% of the mean size) in rev-vdW-DF2, 0.33 (37%) in r²SCAN+rVV10, 0.18 (21%) in optB88-vdW and 0.27 (30%) in RPBE. These are too few for a pass.", "A lower arrangement may exist. A fragment that is no step's reactant has seldom had such a start.", "Of 161 random states and tops on covered faces, a search twice as long from another seed found one lower by over 0.1 eV for 29 (18%), by 1.12 eV at most, and only a higher one for 25. It found one for 1 of the 2 that had none.", "In 14 random cases with no spin in the narrower cells, VASP's r²SCAN+rVV10 gave the saddles' heights over their two ends within 0.008 eV of this program's on average (1.0% of their mean size), and 0.04 eV at worst."], "search": "The learned potential PET-MAD relaxed 56 starts, and then 32 changes to the lowest. The starts brought the free molecule down onto the layer or into a hole in it, or took its poses from the clean face, so a lower form may lie behind a barrier. Some were set aside, as it broke up (1 start). Another learned potential relaxed the lowest again. DFT relaxed 5 of the proposed structures. The given state is from one that was taken from the path of a step.", "reaction": "MoO2(acac)2(g) → MoO2(acac)2*", "its_energy_eV": {"covered": {"rev-vdW-DF2": -6.25, "r²SCAN+rVV10": -6.91, "optB88-vdW": -6.22, "RPBE": -2.29, "range": "4.62 eV, 85% of their mean size (0.69 eV without RPBE)", "signs": "agree"}}, "entrance": "PET-MAD pressed the molecule through the layer onto the slab and lifted it off in several ways, and DFT relaxed only the highest point of the lowest one or two, with the height of its centre held and springs that keep its bonds from stretching far, which can raise it. A point whose layer then moved by over 0.8 Å is passed over, so the easiest way in may be lower. It lay 3.8 Å from the slab, and at -0.47 eV against the free molecule in rev-vdW-DF2. So no clear barrier over the gas was seen, but the potential may hide one further in. The layer moved by up to 0.6 Å in that relaxation, so a point further in may lie higher.", "in_rev-vdW-DF2": {"bonded": "Mo to 4 Mo; C to 1 Mo (×3); O to 3 Mo (×3); O to 2 Mo; O to 1 Mo", "bonds_to_the_slab_Å": {"Mo1–Mo(s)": [2.48, 2.62, 2.67, 2.9], "C6–Mo(s)": [2.2], "O7–Mo(s)": [2.12, 2.14, 2.29], "C8–Mo(s)": [2.51], "C10–Mo(s)": [2.26], "O15–Mo(s)": [2.2, 2.26], "O21–Mo(s)": [2.29], "O30–Mo(s)": [2.09, 2.13, 2.21], "O31–Mo(s)": [2.13, 2.15, 2.17]}, "own_bonds_Å": {"C2–C6": 1.5, "C6–O7": 1.41, "C6–C8": 1.45, "C8–C10": 1.44, "C10–C11": 1.51, "Mo1–O15": 2.19, "C10–O15": 1.43, "C16–C20": 1.49, "Mo1–O21": 2.08, "C20–O21": 1.31, "C20–C22": 1.4, "C22–C24": 1.41, "C24–C25": 1.5, "Mo1–O29": 2.1, "C24–O29": 1.29, "Mo1–O30": 2.1, "Mo1–O31": 2.14}, "bader_charge_e": -3.23, "bader_charges_e": {"Mo1": 1.37, "C2": 0.03, "C6": 0.28, "O7": -1.1, "C8": -0.16, "C10": 0.28, "C11": 0.04, "O15": -1.12, "C16": -0.01, "C20": 0.66, "O21": -1.16, "C22": -0.04, "C24": 0.74, "C25": 0.02, "O29": -1.14, "O30": -1.1, "O31": -1.11}, "work_function_eV": {"the_layer_alone": 4.14, "with_it": 3.45}, "wavenumbers_cm-1": "32 55 65 98 105 124 131 136 146 153 162 174 187 192 218 228 229 242 246 252 265 277 286 295 306 317 336 378 396 400 423 428 440 442 469 472 480 515 532 566 623 632 651 766 779 807 841 914 923 933 985 995 1004 1008 1009 1010 1013 1055 1134 1176 1208 1224 1260 1338 1342 1344 1349 1353 1394 1396 1408 1409 1420 1422 1423 1428 1436 1469 1518 2846 2878 2890 2912 2925 2946 2987 3001 3019 3030 3038 3042 3047 3108", "to_the_nearest_spectators_Å": ["H3–O(l) 2.21", "Mo1–H(l) 3.92"], "structure_Å": "Mo1 0.00 0.00 1.77; C2 2.28 4.43 3.21; H3 1.56 5.21 2.93; H4 3.23 4.91 3.49; H5 1.89 3.88 4.09; C6 2.51 3.48 2.07; O7 1.36 3.10 1.34; C8 3.50 2.44 2.17; H9 4.41 2.77 2.69; C10 3.40 1.01 2.06; C11 4.18 0.13 3.00; H12 4.31 -0.88 2.58; H13 3.64 0.03 3.97; H14 5.18 0.54 3.19; O15 2.15 0.44 1.70; C16 -2.14 3.55 3.29; H17 -2.48 3.91 4.27; H18 -1.53 4.34 2.80; H19 -3.03 3.40 2.63; C20 -1.37 2.28 3.39; O21 -0.92 1.80 2.25; C22 -1.13 1.65 4.61; H23 -1.50 2.15 5.50; C24 -0.52 0.39 4.78; C25 -0.41 -0.21 6.16; H26 0.65 -0.44 6.37; H27 -0.79 0.47 6.94; H28 -0.96 -1.15 6.20; O29 -0.06 -0.35 3.83; O30 -2.01 -0.40 1.28; O31 0.54 -2.01 1.28; Mo(s) 2.05 -1.08 0.03; Mo(s) 1.24 1.48 -0.02; Mo(s) -0.77 -1.26 -0.23; Mo(s) -1.54 1.39 0.09; Mo(s) 3.00 3.95 -0.03; Mo(s) 0.17 4.03 -0.17; Mo(s) 4.07 1.44 -0.06; Mo(s) -3.44 -1.09 -0.07; Mo(s) 0.30 -3.66 -0.08; O(l) 0.82 6.77 1.55; H(l) -2.44 -2.73 3.17"}, "notes": ["So that value says nothing of the layer's effect, and isn't given."], "doubts": ["Some of these results are doubtful; see the notes after them."], "notes_on_the_results": {"doubts": ["MoO2(acac)2* had the program's warning on its electronic state: density in vacuum."]}, "run_times": ["a search for a fragment's layers with the learned potential PET-MAD (212 atoms): 4,289 s on 16 vCPUs (AMD EPYC).", "anneals by molecular dynamics, and relaxations with a learned potential, and not DFT (128 atoms): 132 s on one shared H100.", "relaxations with a learned potential, and not DFT, 2 runs (128 to 159 atoms): 2 s each on one shared H100.", "rev-vdW-DF2 relaxation of a slab in our DFT code, 10 runs (128 to 159 atoms): 343 to 1,493 s each on 16 vCPUs (AMD EPYC, Intel Xeon).", "a run of our DFT code that needed more memory, 4 runs (128 to 159 atoms): 228 to 711 s each on 16 vCPUs (AMD EPYC, Intel Xeon).", "rev-vdW-DF2 single point on a slab in our DFT code, with a search for lower electronic states, 4 runs (128 to 159 atoms): 316 to 1,325 s each on 32 vCPUs (AMD EPYC, Intel Xeon).", "a search for a fragment's poses with the learned potential PET-MAD (131 atoms): 2,301 s on 16 vCPUs (AMD EPYC).", "a search for a fragment's poses among spectators with the learned potential PET-MAD (159 atoms): 2,742 s on 16 vCPUs (Intel Xeon).", "rev-vdW-DF2 single point on a slab in our DFT code, with a search for lower electronic states, 3 runs (128 atoms): 91 to 785 s each on 16 vCPUs (AMD EPYC, Intel Xeon).", "r²SCAN+rVV10 single point on a slab in our DFT code, with a search for lower electronic states, 4 runs (128 to 159 atoms): 447 to 765 s each on 16 vCPUs (AMD EPYC, Intel Xeon).", "optB88-vdW single point on a slab in our DFT code, with a search for lower electronic states, 4 runs (128 to 159 atoms): 149 to 461 s each on 16 vCPUs (AMD EPYC, Intel Xeon).", "RPBE single point on a slab in our DFT code, with a search for lower electronic states, 4 runs (128 to 159 atoms): 130 to 215 s each on 16 vCPUs (AMD EPYC, Intel Xeon).", "rev-vdW-DF2 force constants of an adsorbate by finite differences in our DFT code, 6 runs (159 atoms): 1,777 to 4,980 s each on 16 vCPUs (Intel Xeon).", "rev-vdW-DF2 relaxation with a molecule's height held in our DFT code, with the learned potential PET-MAD choosing the steps, 2 runs (159 atoms): 1,523 to 1,573 s each on 16 vCPUs (Intel Xeon)."]}